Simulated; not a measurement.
{"formula": "BaCo4InO7", "space_group": "P1", "property": "lattice thermal conductivity", "of": {"temperature_K": 300}, "method": {"name": "the phonons' Boltzmann equation with three-phonon, four-phonon and isotope scattering but none by spins, and wave-like tunnelling between branches, on forces from r²SCAN+U", "program": "The DFT code, phono3py 4.13 and FourPhonon 1.3, with our own scripts for the force constants", "known_error": "Our test against measurement left out runs that failed such a check."}, "notes": ["Those differ slightly, which adds to the error of any difference between the runs, and can by itself fail a check.", "The crystal is taken as perfectly ordered, and any mixing of its elements on one kind of site, as in a solid solution, would usually lower the conductivity, and greatly if their masses differ widely.", "The forces are those of the ferrimagnetic state that was calculated, at 0 K. Heat that the spins carry is left out, and so is their scattering of phonons. That scattering would lower the lattice's part, above all where the spins are disordered. In our test at 300 K, MnF₂, MnO and MnTe, and NiO and Fe₂O₃ with a U, came out at 0.7 to 1.4 times their measured conductivities, but Cr₂O₃ at 3.4 times.", "An element's sites are numbered in the order in which the structure lists them.", "Wavevectors q are in the reciprocal axes of the conventional cell.", "The remaining notes are on the crystal's structure and ground state.", "In our tests on oxides, the gap in r²SCAN with a U missed measured ones by 0.5 eV on average, and was about as often too wide as too narrow.", "r²SCAN+U can choose the wrong magnetic order, or give one to a crystal that really has none.", "With a U, an order of the d orbitals can distort a crystal far more than it really does."], "caution": "Some of these results are doubtful; see the notes after them.", "structure": {"cell": {"a": 6.215, "b": 6.236, "c": 10.156, "alpha": 90.29, "beta": 90.16, "gamma": 119.88}, "sites": [["Ba", "1a", 0, 0, 0], ["Ba", "1a", 0.3281, 0.6735, 0.5052], ["Co", "1a", 0.0117, 0.498, 0.8145], ["Co", "1a", 0.3216, 0.1593, 0.3152], ["Co", "1a", 0.4831, 0.9994, 0.8149], ["Co", "1a", 0.5051, 0.5236, 0.8196], ["Co", "1a", 0.6574, 0.3375, 0.5647], ["Co", "1a", 0.6698, 0.3347, 0.0654], ["Co", "1a", 0.8175, 0.6835, 0.3151], ["Co", "1a", 0.8534, 0.1817, 0.3157], ["In", "1a", 0.3238, 0.6789, 0.1246], ["In", "1a", 0.9985, 0.9971, 0.6232], ["O", "1a", 0.0056, 0.4437, 0.0039], ["O", "1a", 0.1391, 0.8365, 0.2319], ["O", "1a", 0.154, 0.8232, 0.7419], ["O", "1a", 0.1833, 0.3711, 0.2665], ["O", "1a", 0.1983, 0.3478, 0.7405], ["O", "1a", 0.3219, 0.1103, 0.5026], ["O", "1a", 0.4469, 0.0005, 0.0033], ["O", "1a", 0.541, 0.5504, 0.0022], ["O", "1a", 0.6609, 0.8676, 0.2483], ["O", "1a", 0.664, 0.3473, 0.7592], ["O", "1a", 0.6709, 0.3354, 0.2595], ["O", "1a", 0.6879, 0.8545, 0.7612], ["O", "1a", 0.7731, 0.6719, 0.5034], ["O", "1a", 0.8685, 0.2032, 0.5024]], "relaxed_in": "r²SCAN+U (U = 2.3 eV on Co)", "starting_structure": "a calculated one from the Materials Project"}, "values": {"conductivity_W_per_m_K": null}, "ground_state": {"method": "r²SCAN+U", "program": "dft", "energy_above_hull_meV_per_atom": 17, "magnetic_order": "ferrimagnetic"}, "notes_on_the_results": {"notes": ["The conductivity isn't settled, since the fitted force constants miss the cubic forces by 26.2%, where the limit is 25%. That is a failure of the fit, which in a magnet or a metal can come of the electrons changing their state as the atoms move.", "Its phonons' widths are on average 8.4% of their frequencies, where we trust this perturbation theory only up to 8%. Without four-phonon scattering, whose calculated rates are unsure once they are so high, the mean width would be 5.4%. The solution itself came to 0.99 W/(m K), as a mean over directions. That and the figures below may be far off, and count as no values. In our tests, crystals that were too anharmonic mostly came out at 0.4 to 0.9 times their measured conductivities, but CuI at 4 times. The force constants were fitted to the forces in 296 randomly displaced supercells, with Born charges found by perturbation theory with PBEsol+U, on the crystal as relaxed in that, with a U of 3.32 eV on Co.", "By direction, the solution came to 1.01 W/(m K) along a, 1.00 along b and 0.94 along c, and its principal values are 0.93, 1.00 and 1.04. The lowest lies 20° from the normal to a and b.", "The heat capacity is 2.57 MJ/(m³ K). In displacements as large as classical thermal motion's, the cubic forces are 22% of the harmonic ones. The strongest bonds set that figure, which says little of a loosely held atom. Over all the modes, most of which carry little heat, the phonons' widths are on average 8.4% of their frequencies, and would be 5.4% without four-phonon scattering. Four-phonon collisions make 29% of the scattering of those that carry the heat.", "Half of the heat is carried by phonons below 66 cm⁻¹, and nine tenths below 263, in a spectrum that reaches 656 and whose widest gap runs from 336 to 422. Half is carried by free paths of over 1.3 nm, in modes that hold 1.9% of the heat capacity. Half is carried by phonons that are faster than 1.7 km/s, and half by those that live longer than 0.88 ps. These medians follow whichever modes still carry the heat, so more scattering can raise them.", "By frequency, in steps of 50 cm⁻¹ from zero, the shares of the heat are 38, 18, 19, 9, 4, 3, 2, 0, 0 and 2%, with 4% above 500. By branch, counted from the lowest at each wavevector, the first 6 carry 13, 25, 3, 3, 7 and 1%, and the other 72 together 49%.", "These are the 8 modes with the largest shares of the heat on this mesh of 245 wavevectors, each with its number of equivalent wavevectors, its frequency, speed and lifetime, and their joint share: branch 2 at q = (0, 1/7, 0), ×2, 23 cm⁻¹, 2.5 km/s, 9.3 ps, 3.3%; branch 2 at q = (0, 0, 1/5), ×2, 17 cm⁻¹, 2.4 km/s, 13 ps, 3.1%; branch 2 at q = (1/7, −1/7, 0), ×2, 23 cm⁻¹, 2.4 km/s, 8.1 ps, 2.7%; branch 1 at q = (0, 1/7, 0), ×2, 21 cm⁻¹, 2.4 km/s, 5.5 ps, 1.7%; branch 1 at q = (1/7, 0, 0), ×2, 21 cm⁻¹, 2.4 km/s, 5.2 ps, 1.6%; branch 1 at q = (1/7, −1/7, 0), ×2, 21 cm⁻¹, 2.4 km/s, 5.2 ps, 1.6%; branch 5 at q = (1/7, 0, 1/5), ×2, 59 cm⁻¹, 4.3 km/s, 1.9 ps, 1.5%; branch 2 at q = (1/7, 0, 0), ×2, 23 cm⁻¹, 2.5 km/s, 3.9 ps, 1.4%. The modes nearest Γ also stand for the longer waves that the mesh misses, so their shares, and those of the lowest frequencies, depend on the mesh. The four-phonon rates are sampled at random, so the lifetime and share of a mode that is scattered mostly that way can be far off.", "It would be 19% higher without four-phonon scattering, the same with one isotope of each element, and the same by relaxation times, which treat every collision as resisting the flow. Tunnelling between modes gives 64% of it, or 0.63 W/(m K), which is left out of the shares of the heat above. Our own correction for the longest sound waves, which phono3py's mesh samples poorly, gives 5% of the conductivity. In grains of 100 nm, whose walls scatter every phonon, it is 0.97 W/(m K), or 98% as much. That includes 0.63 W/(m K) of tunnelling, which was calculated again with the walls' scattering added to the modes' widths. Of the heat in those grains, tunnelling aside, half is carried below 83 cm⁻¹ and nine tenths below 269, and the lowest three branches carry 38%. With tunnelling, the conductivity within such a grain is 0.99 W/(m K) along a, 0.98 along b and 0.92 along c. Tunnelling isn't calculated again for the mean values without four-phonon scattering and with one isotope of each element, but is held at 0.63 W/(m K).", "By the fitted force constants, the lowest optical mode at Γ is 41 cm⁻¹, with 50% of its kinetic energy on O (25% on O3), 23% on Co, 15% on Ba (11% on Ba1) and 12% on In; and the lowest mode of the waves that double the cell, at q = (0, 0, 1/2), is 24 cm⁻¹, with 38% of its kinetic energy on O (12% on O3), 34% on Co, 16% on In (13% on In2) and 11% on Ba. Under 40 cm⁻¹ the fit can be off by tens of cm⁻¹, and can hide a weak instability. A mode can be low because its atoms are heavy, so these shares needn't show which atom is held most loosely.", "At 300 K its phonons are strongly damped. Heat then also shifts their frequencies, which is left out, and can change the value by a third or more.", "A separate calculation of its harmonic spectrum, by frozen waves, found no imaginary mode at its own wavevectors.", "The remaining notes are on the crystal's structure and ground state.", "The crystal's relaxation moved far from the starting structure.", "The crystal's relaxation began in space group P6_3mc with 26 atoms in the primitive cell, and didn't keep that symmetry.", "Its opposed Co moments are equal, as in an antiferromagnet, and it counts as ferrimagnetic only because no symmetry relates their sites."]}, "run_times": {"this_property": ["Drawing of randomly displaced supercells: 7 s on 4 vCPUs (AMD EPYC).", "r²SCAN+U single point, 285 runs (spin-polarised): from 52 s (78 atoms, 6 k-points) to 24 min (130 atoms, 12 k-points) on 16 vCPUs (AMD EPYC), summing to 13 h.", "r²SCAN+U single point, 12 runs (spin-polarised): from 10 min (78 atoms, 9 k-points) to 53 min (130 atoms, 6 k-points) on 16 vCPUs (AMD EPYC), summing to 4.8 h.", "r²SCAN+U single point, 3 runs (spin-polarised): from 14 min (78 atoms, 12 k-points) to 68 min (104 atoms, 2×2×2 k-mesh) on 32 vCPUs, summing to 2.5 h.", "r²SCAN+U single point, with its SCF unconverged, 3 runs (spin-polarised): from 18 min (78 atoms, 12 k-points) to 51 min (130 atoms, 6 k-points) on 16 vCPUs (AMD EPYC), summing to 1.7 h.", "PBEsol+U single point, 4 runs (26 atoms, spin-polarised): from 19 s (32 k-points) to 85 s (144 k-points) on 16 vCPUs (AMD EPYC), summing to 3.3 min.", "PBEsol+U search for the lowest filling of the orbitals (26 atoms, 12 k-points, spin-polarised, light settings): 62 s on 4 vCPUs (AMD EPYC).", "PBEsol+U relaxation (26 atoms, 75 k-points, spin-polarised, 7 steps): 1.9 min on 16 vCPUs (AMD EPYC).", "PBEsol+U single point with band energies, 3 runs (26 atoms, 120 k-points, spin-polarised): from 81 s (bands at 30 k-points) to 2.9 min (bands at 241 k-points) on 16 vCPUs (AMD EPYC), summing to 6.0 min.", "PBEsol+U DFPT permittivity and Born charges with their ground state (26 atoms, 120 k-points, 144-point k-mesh for the field's response in a reduced basis, spin-polarised): 24 min on 32 vCPUs (AMD EPYC).", "phono3py and FourPhonon, phonon Boltzmann transport with three-phonon scattering and randomly sampled four-phonon processes, after a fit of force constants to given forces (26 atoms, 245 three-phonon q-points): 2.6 h on 16 vCPUs (Intel Xeon).", "Together these used 454 vCPU-hours."]}}